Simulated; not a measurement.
{"formula": "Cs2CeCl6", "space_group": "P-3m1", "property": "shifts of the vibrations at Γ with pressure", "method": {"name": "harmonic modes at Γ, from force constants by displacements in r²SCAN+rVV10, in cells with 2% less and more volume, with the shape and atoms relaxed", "program": "The DFT code, with our own scripts for the modes and their slopes", "known_error": "In our tests on 14 insulators without moments, half of 62 measured slopes, all under 10 cm⁻¹ per GPa, were met within 0.4, and nine in ten within 1.1."}, "notes": ["A Grüneisen parameter is −d ln ν/d ln V, and a slope is that times the frequency over the bulk modulus, both at zero pressure and 0 K.", "Under 50 cm⁻¹ neither a Grüneisen parameter nor a slope counts as a value, since a small error in the forces can change them much.", "In our tests, two codes' Grüneisen parameters differed by up to 0.15 for lines above 170 cm⁻¹, and mostly by up to 0.4 for those from 90 to 150, and none under 90 was compared. For a line near 90 cm⁻¹ that pressure softens fast, they were −5.9 and −4.4.", "Polar modes are taken at their transverse frequencies.", "The remaining notes are on the crystal's structure and ground state.", "The gap of a halide in r²SCAN+rVV10 is typically 25 to 35% too narrow, by our tests."], "values": {"highest_mode_slope_cm-1_per_GPa": 9.4, "highest_mode_gruneisen_parameter": 0.58, "least_gruneisen_parameter_of_modes_from_50_cm-1": 0.4, "modes": [{"frequency_cm-1": 44, "symmetry": "A2g", "allowed_in": "neither Raman nor infrared", "gruneisen_parameter": null, "slope_cm-1_per_GPa": null, "kinetic_energy_and_motion": "Cl 100%; turns CeCl₆ groups"}, {"frequency_cm-1": 51, "symmetry": "Eg", "allowed_in": "Raman", "gruneisen_parameter": 2.2, "slope_cm-1_per_GPa": 6.3, "kinetic_energy_and_motion": "Cs 88%"}, {"frequency_cm-1": 52, "symmetry": "A1g", "allowed_in": "Raman", "gruneisen_parameter": 3.0, "slope_cm-1_per_GPa": 8.5, "kinetic_energy_and_motion": "Cs 99%"}, {"frequency_cm-1": 63, "symmetry": "Eg", "allowed_in": "Raman", "gruneisen_parameter": 3.0, "slope_cm-1_per_GPa": 10.7, "kinetic_energy_and_motion": "Cl 89%; turns CeCl₆ groups"}, {"frequency_cm-1": 64, "symmetry": "A2u", "allowed_in": "infrared", "gruneisen_parameter": 3.5, "slope_cm-1_per_GPa": 12.3, "kinetic_energy_and_motion": "Cs 55%, Ce 27%, Cl 18%"}, {"frequency_cm-1": 65, "symmetry": "Eu", "allowed_in": "infrared", "gruneisen_parameter": 2.8, "slope_cm-1_per_GPa": 10.3, "kinetic_energy_and_motion": "Cs 56%, Cl 29%, Ce 15%"}, {"frequency_cm-1": 96, "symmetry": "A1u", "allowed_in": "neither Raman nor infrared", "gruneisen_parameter": 1.2, "slope_cm-1_per_GPa": 6.6, "kinetic_energy_and_motion": "Cl 100%; bends CeCl₆ groups"}, {"frequency_cm-1": 100, "symmetry": "Eu", "allowed_in": "infrared", "gruneisen_parameter": 2.2, "slope_cm-1_per_GPa": 12.0, "kinetic_energy_and_motion": "Cl 99%; bends CeCl₆ groups"}, {"frequency_cm-1": 102, "symmetry": "A2u", "allowed_in": "infrared", "gruneisen_parameter": 0.9, "slope_cm-1_per_GPa": 5.1, "kinetic_energy_and_motion": "Cl 76%, Ce 22%; bends CeCl₆ groups"}, {"frequency_cm-1": 117, "symmetry": "Eu", "allowed_in": "infrared", "gruneisen_parameter": 0.4, "slope_cm-1_per_GPa": 2.8, "kinetic_energy_and_motion": "Cl 71%, Ce 29%; bends CeCl₆ groups"}, {"frequency_cm-1": 121, "symmetry": "Eg", "allowed_in": "Raman", "gruneisen_parameter": 0.9, "slope_cm-1_per_GPa": 6.4, "kinetic_energy_and_motion": "Cl 99%; bends CeCl₆ groups"}, {"frequency_cm-1": 131, "symmetry": "A1g", "allowed_in": "Raman", "gruneisen_parameter": 1.5, "slope_cm-1_per_GPa": 11.1, "kinetic_energy_and_motion": "Cl 99%; bends CeCl₆ groups"}, {"frequency_cm-1": 229, "symmetry": "Eg", "allowed_in": "Raman", "gruneisen_parameter": 0.62, "slope_cm-1_per_GPa": 8.0, "kinetic_energy_and_motion": "Cl 100%; stretches Ce–Cl antisymmetrically"}, {"frequency_cm-1": 270, "symmetry": "Eu", "allowed_in": "infrared", "gruneisen_parameter": 0.53, "slope_cm-1_per_GPa": 8.0, "kinetic_energy_and_motion": "Cl 67%, Ce 33%; stretches Ce–Cl antisymmetrically"}, {"frequency_cm-1": 274, "symmetry": "A2u", "allowed_in": "infrared", "gruneisen_parameter": 0.65, "slope_cm-1_per_GPa": 9.9, "kinetic_energy_and_motion": "Cl 72%, Ce 28%; stretches Ce–Cl antisymmetrically"}, {"frequency_cm-1": 291, "symmetry": "A1g", "allowed_in": "Raman", "gruneisen_parameter": 0.58, "slope_cm-1_per_GPa": 9.4, "kinetic_energy_and_motion": "Cl 100%; stretches Ce–Cl symmetrically"}], "bulk_modulus_GPa": 18, "percent_change_of_axes_for_1_percent_of_volume": {"a": 0.3, "c": 0.39}}, "structure": {"cell": {"a": 7.43, "c": 5.969}, "sites": [["Cs", "2d", "1/3", "2/3", 0.2633], ["Ce", "1a", 0, 0, 0], ["Cl", "6i", 0.1696, 0.8304, 0.757]], "relaxed_in": "r²SCAN+rVV10", "starting_structure": "a calculated one from the Materials Project"}, "ground_state": {"method": "r²SCAN+rVV10", "program": "dft", "energy_above_hull_meV_per_atom": 0, "magnetic_order": "none"}, "notes_on_the_results": {"notes": ["A separate calculation of its harmonic spectrum, by frozen waves, found no imaginary mode at its own wavevectors."]}, "run_times": {"this_property": ["r²SCAN+rVV10 relaxation in a fixed cell, 5 runs (9 atoms, 175 k-points): from 18 s (2 steps) to 29 s (4 steps) on 16 vCPUs (AMD EPYC), summing to 2.0 min.", "r²SCAN+rVV10 finite-difference Γ-point phonons with their ground state, 3 runs (9 atoms, 80 k-points): 3.9 to 5.0 min each on 16 vCPUs (Intel Xeon), summing to 13 min.", "Together these used 4.1 vCPU-hours."]}}